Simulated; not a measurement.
{"formula": "TiMn2Fe", "space_group": "F-43m", "property": "plasma frequency and Fermi velocity", "method": {"name": "r²SCAN", "program": "The DFT code and BoltzTraP2 26.3.1", "known_error": "In our tests on 28 metals, its plasma frequencies missed the measured ones by 13% in the median and were mostly too high, most of all in the magnets Fe and FeSn, at 1.7 and 2.6 times the measured."}, "notes": ["BoltzTraP2 interpolated the bands from 816 irreducible k-points. The sums over the Fermi surface are at 300 K, without spin–orbit coupling. The plasma frequency is Drude's, unscreened. All electrons are taken to have one mean free path λ, which isn't calculated. Correlations that make electrons heavier are left out.", "These are the figures of the magnetic order that is given, and can change much with that order.", "The remaining notes are on the crystal's structure and ground state.", "r²SCAN puts the magnetic metals Cr, Fe and Co too low in energy beside many of their compounds, so one that has been made can seem unstable, most of all where that element is among its competing phases.", "r²SCAN can give a metal moments that are too large, or that the real one lacks, and can choose the wrong order.", "r²SCAN's large moments on Mn made several metals' volumes over 5% too large in our tests."], "caution": "Some of these results are doubtful; see the notes after them.", "values": {"plasma_frequency_eV": 1.0, "rms_fermi_velocity_1e5_m_per_s": 1.95, "resistivity_times_mean_free_path_1e-16_ohm_m2": 108, "spin_polarisation_of_current_percent": -72}, "structure": {"cell": {"a": 5.938}, "sites": [["Ti", "4a", 0, 0, 0], ["Mn", "4b", 0.5, 0.5, 0.5], ["Mn", "4c", 0.25, 0.25, 0.25], ["Fe", "4d", 0.75, 0.75, 0.75]], "relaxed_in": "r²SCAN", "starting_structure": "a calculated one from the Open Quantum Materials Database"}, "ground_state": {"method": "r²SCAN", "program": "dft", "energy_above_hull_meV_per_atom": 92, "magnetic_order": "ferrimagnetic"}, "notes_on_the_results": {"notes": ["The mean plasma frequency is 0.37 eV for the majority spin and 0.93 eV for the minority spin, which add in squares. In these sums the two spins have 0.01 and 0.12 states per eV and atom, with root-mean-square velocities of 2.20 and 1.91 × 10⁵ m/s. With one relaxation time, the current's spin polarisation is 72%, in favour of the minority spin.", "In this method it has few carriers, whose number rests on a slight overlap of the bands, so these figures are only rough."]}, "run_times": {"this_property": ["r²SCAN single point with band energies, 6 runs (4 atoms, 16×16×16 k-mesh, spin-polarised): from 38 s (bands at 56 k-points) to 60 s (bands at 320 k-points) on 4 vCPUs (Intel Xeon), summing to 5.0 min.", "r²SCAN single point with band energies (4 atoms, 16×16×16 k-mesh, bands at 816 k-points, spin-polarised): 25 s on 16 vCPUs (Intel Xeon).", "BoltzTraP2, band interpolation and Boltzmann transport, 4 runs (4 atoms, 9 bands): from 7 s (56 irreducible k-points) to 15 s (816 irreducible k-points) on 4 vCPUs (Intel Xeon), summing to 40 s.", "Together these used 29 vCPU-minutes."]}}